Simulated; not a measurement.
{"what": "The passage of one C atom through graphene with a divacancy whose 4 rim atoms are replaced by N.", "series": ["Non-metal atoms through graphene with a divacancy whose 4 rim atoms are replaced by N (the atom changes)", "C atoms through openings in graphene (the opening changes)"], "method": "Plane-wave PAW DFT in VASP 6.6.1, with Gaussian smearing of 0.05 eV, and a correction of the energy for the cell's dipole. Structures, and every value that names no other method, are from r²SCAN+rVV10 on a shifted 2×2 k-mesh, at its own lattice constant. Structures, paths and vibrations are on quicker settings (450 eV, coarser grids and softer datasets), and the values under energies are single points at 500 eV. At each minimum and top the next lower total moment was tried too. So was the next higher, if the free guest and the empty sheet have that much, if moments were opposed, or if the gap for turning a spin was under 1.2 eV. Where a low-lying state had two or more unpaired electrons on separate atoms, one start with those opposed was tried as well. The values of HSE06+D3(BJ), rev-vdW-DF2, RPBE+D3(0) are single points at those structures, from r²SCAN+rVV10's lowest spin state and any of another total within 0.4 eV, and not their own minima or saddles. D3 is added by the library dftd3, with no three-body term. Each value under energies includes the change that r²SCAN+rVV10 gave on a shifted 4×4 k-mesh. The periodic cell is neutral, with one guest, and the sheet free-standing, with no substrate or field. Spin is collinear, with no spin–orbit coupling. Energies are static, with no zero-point or thermal terms, except where they say so.", "search": "The learned potential PET-MAD-S 1.6 proposed the structures: it dropped the atom on up to ten spots of each face (or of one, where they're alike) and put it at 16 random places in the sheet, all within 2.5 Å of the defect's middle. The minima and tops given here were then relaxed in r²SCAN+rVV10, with every atom free and the cell fixed, by our own optimiser. A hop's images were roughly relaxed across it, each with a spring to its proposed place, and its saddle was then converged with no spring. A saddle's order was tested only in the guest's own vibrations. The atom was also dropped into the widest channel in r²SCAN+rVV10 itself, and straight over the potential's best landing if that lay within the sheet and no other drop had reached it. The potential disfavours an unbonded atom, so DFT also tried it in the widest straight channel, which promised no lower way. The path is the lowest over all those hops, which may be joined through copies by symmetry. Hops that looked far lower than the highest weren't climbed. No path was tried on which the atom stays behind in place of one of the sheet's, or carries one away, so a lower route may exist.", "lab_check": "This kind missed its only measured barrier: r²SCAN+rVV10 gives 4.2 eV for H through flat graphene, four times the 1.0 eV that one lab infers for it (Sun et al., arXiv:1912.09220), perhaps of another process. H's binding to graphene is within 3% of a value inferred from its lifetime on graphite, and Si's bond in graphene's vacancy within 4% of its imaged length. Six of seven observed sites or moments are right. The exception is H on h-BN, which is seen on B in a thin film, and here rests unbonded. Nothing is checked for the chalcogenides, or for a barrier at a defect.", "known_errors": "The search can miss a lower path or minimum. Two random cases that were searched again, harder and from another seed, gave the same within 1 meV, which is too few to say how often. The cell's size is still untested for atoms. The other functionals are at the main one's lattice constant, so part of their spread is strain. In graphene and h-BN, RPBE gains about 0.8 eV for each Å by which the sheet's bonds lengthen in all, which can be most of a low barrier, and rev-vdW-DF2 a third of that. ", "definitions": "A minimum counts if the guest has pulled none of the sheet's atoms from its place and lies within 3.3 Å of the defect's axis, or else only where no other was found. A landing is the lowest such one that an atom dropped from that side relaxed into, which can lie within the sheet, or any lower one on the paths at over 0.5 Å from the middle on that side, if the way from there has the same top. A barrier is the path's top over that landing, so it leaves out the energy to get away again afterwards. The binding energy is the free atom's and the empty sheet's, less that of the deepest minimum that counts, which needn't lie on the path. A height is over the sheet's middle plane, as that lies about the atom. ", "empty_sheet": {"cell": "C66N4", "lattice_constant_A": 2.456, "faces_are_alike": true, "widest_straight_channel_radius_to_the_nuclei_A": 1.91, "buckling_A": 0.31, "cell_moment_muB": 0, "about": "It was relaxed from the lowest form that an earlier search, in our DFT code, had found from starts near the plain cut. One whose atoms have hopped to other sites could be lower.", "largest_move_as_the_opening_relaxed_A": 0.17}, "free_atom_moment_muB": {"r²SCAN+rVV10": 2.0, "HSE06+D3(BJ)": 2.0, "rev-vdW-DF2": 2.0, "RPBE+D3(0)": 2.0}, "outcome": "In r²SCAN+rVV10 the top lies 5.3 eV under the free atom, so the barrier and any rate are only those of moving between two bound sites, and not of getting free. In r²SCAN+rVV10 the opening holds the atom 4.3 eV more tightly than the perfect sheet's face does, so getting away costs more than passing. The guest is one of the sheet's own elements, so it can fill an empty site, or change places with one of the sheet's atoms. Only its own passage was searched, and such an exchange may be far easier, so no rate is given.", "energies": {"barrier_from_above_eV": {"r²SCAN+rVV10": 0.08, "HSE06+D3(BJ)": 0.03, "rev-vdW-DF2": 0.09, "RPBE+D3(0)": 0.14}, "binding_energy_eV": {"r²SCAN+rVV10": 5.34, "HSE06+D3(BJ)": 5.33, "rev-vdW-DF2": 5.64, "RPBE+D3(0)": 5.18}, "top_over_the_free_atom_eV": {"r²SCAN+rVV10": -5.26, "HSE06+D3(BJ)": -5.3, "rev-vdW-DF2": -5.55, "RPBE+D3(0)": -5.04}, "deepest_minimum_over_an_adatom_on_the_perfect_sheet_eV": {"r²SCAN+rVV10": -4.34, "HSE06+D3(BJ)": -4.37, "rev-vdW-DF2": -4.3, "RPBE+D3(0)": -4.05}, "top_over_an_adatom_on_the_perfect_sheet_eV": {"r²SCAN+rVV10": -4.26, "HSE06+D3(BJ)": -4.33, "rev-vdW-DF2": -4.21, "RPBE+D3(0)": -3.91}}, "agreement": {"barrier_from_above": "The 4 functionals span 0.11 eV (138% of r²SCAN+rVV10's value), and agree on the sign.", "binding_energy": "The 4 functionals span 0.46 eV (9% of r²SCAN+rVV10's value), and agree on the sign.", "top_over_the_free_atom": "The 4 functionals span 0.51 eV (10% of r²SCAN+rVV10's value), and agree on the sign.", "note": "At the top the sheet's bonds are 0.07 Å shorter in all than at the landing. By a fit across our cases, that alone raises RPBE+D3(0)'s value by about 0.1 eV, as the sheet isn't at its own lattice constant, so the spread here isn't that of the fully relaxed methods."}, "the_guest's_vibrations_per_cm": {"about": "Harmonic, and negative where imaginary. The sheet is held still, so the top's lowest, which is taken as the one along the path, can be real. Those under about 100, or 200 for H, are within the noise.", "at_the_landing_from_above": [374, 806, 925], "at_the_top": [134, 821, 1048]}, "what_zero_point_energy_would_add_to_the_barrier_eV": -0.01, "landing_from_above": {"height_A": 0.42, "nearest_neighbours_A": {"N": [1.4, 1.4]}, "moment_in_the_guest's_paw_sphere_muB": 0.0, "guest_bader_charge_e": 0.92, "largest_move_of_a_sheet_atom_A": 0.34, "cell_moment_muB": 0}, "top_of_the_path": {"height_A": -0.01, "nearest_neighbours_A": {"N": [1.37, 1.37]}, "moment_in_the_guest's_paw_sphere_muB": 0.0, "guest_bader_charge_e": 1.0, "largest_move_of_a_sheet_atom_A": 0.19, "cell_moment_muB": 0, "energy_of_deforming_the_sheet_alone_eV": 1.11}, "held_in_the_widest_channel": {"about": "In r²SCAN+rVV10 on the quicker settings, with the atom held at the height at which that is narrowest, and all else roughly relaxed on a spring. It needn't be a minimum or a saddle.", "over_the_free_atom_eV": -3.68}, "path": {"about": "From above to below, in r²SCAN+rVV10 on the quicker settings and the coarser mesh. Energies count from the landing from above, and the images' include the smearing's entropy. Images are only roughly relaxed, on springs, and can lie a few per cent over a saddle. Of two humps in a hop that mirror each other only one was climbed.", "steps": [{"minimum_eV": 0.0, "height_A": 0.42, "nearest_neighbours_A": {"N": [1.4, 1.4]}}, {"hop": "climbed", "top_eV": 0.11, "images_height_A": [0.42, 0.22, -0.01, -0.22, -0.42], "images_eV": [0.0, 0.06, 0.11, 0.06, 0.0], "images_cell_moment_muB": [0.0, 0.0, 0.0, 0.0, 0.0]}, {"minimum_eV": 0.0, "height_A": -0.42, "nearest_neighbours_A": {"N": [1.4, 1.4]}}], "crosses_this_far_from_the_axis_A": 0.7}, "structures": {"about": "Cartesian positions in Å, from r²SCAN+rVV10, of the guest and then of 24 of the sheet's atoms about its way.", "cell": [[14.737, 0.0, 0.0], [-7.368, 12.762, 0.0], [0.0, 0.0, 14.0]], "empty": ["C -1.75 2.47 -0.07", "N -0.57 1.83 -0.16", "C -1.82 3.90 -0.04", "C 1.82 -3.90 0.04", "N 0.57 -1.83 0.15", "C 1.75 -2.47 0.07", "N 1.87 0.42 -0.16", "C 3.02 -0.28 -0.07", "C 0.58 2.49 -0.13", "C 1.87 1.75 -0.13", "C 0.62 3.92 -0.06", "C 2.99 -1.72 0.00", "C 4.23 -2.44 0.00", "C 4.29 0.38 -0.04", "C 3.08 2.50 -0.06", "C 4.31 1.79 -0.05", "C -3.08 -2.50 0.06", "C -3.02 0.28 0.07", "N -1.87 -0.42 0.15", "C -2.99 1.73 0.00", "C -0.62 -3.92 0.06", "C 0.60 -4.62 0.05", "C -1.87 -1.75 0.13", "C -0.58 -2.49 0.13"], "landing_from_above": ["C 0.64 -0.37 0.46", "C -1.78 2.48 -0.12", "N -0.61 1.84 -0.11", "C -1.83 3.91 -0.06", "C 1.84 -3.89 -0.01", "N 0.66 -1.73 0.16", "C 1.84 -2.48 0.00", "N 1.83 0.30 0.15", "C 3.06 -0.35 0.00", "C 0.56 2.47 0.02", "C 1.80 1.73 0.11", "C 0.62 3.90 0.04", "C 3.06 -1.77 -0.01", "C 4.29 -2.48 -0.04", "C 4.28 0.35 -0.01", "C 3.03 2.45 0.09", "C 4.28 1.77 0.04", "C -3.07 -2.48 0.04", "C -3.04 0.30 -0.12", "N -1.89 -0.39 -0.10", "C -3.02 1.74 -0.15", "C -0.61 -3.85 0.09", "C 0.61 -4.60 0.05", "C -1.86 -1.72 0.03", "C -0.60 -2.43 0.12"], "top_of_the_path": ["C 0.64 -0.37 -0.01", "C -1.79 2.49 -0.04", "N -0.62 1.84 -0.12", "C -1.84 3.91 -0.02", "C 1.84 -3.89 -0.02", "N 0.66 -1.74 0.02", "C 1.85 -2.49 -0.01", "N 1.84 0.30 -0.03", "C 3.08 -0.36 0.01", "C 0.55 2.47 -0.08", "C 1.80 1.73 -0.07", "C 0.62 3.90 -0.03", "C 3.06 -1.77 0.00", "C 4.30 -2.48 0.00", "C 4.29 0.35 0.02", "C 3.03 2.45 -0.03", "C 4.29 1.77 0.00", "C -3.07 -2.48 0.03", "C -3.05 0.30 0.04", "N -1.91 -0.38 0.11", "C -3.03 1.75 0.00", "C -0.60 -3.85 0.03", "C 0.61 -4.60 0.00", "C -1.86 -1.71 0.08", "C -0.60 -2.43 0.06"]}, "run_times": ["r²SCAN+rVV10 relaxations of the perfect sheet's unit in VASP, at eight lattice constants (2 atoms): 292 s on 8 vCPUs (AMD EPYC).", "r²SCAN+rVV10 relaxation in VASP, with any trials of other spin states, 7 runs (70 to 71 atoms): 997 to 13,755 s each on 16 vCPUs (AMD EPYC, Intel Xeon).", "a search for resting places and paths, by the learned potential PET-MAD-S 1.6 (71 atoms): 160 s on 8 vCPUs (AMD EPYC).", "r²SCAN+rVV10 relaxation of one image across its path, in VASP, 4 runs (71 atoms): 1,514 to 8,870 s each on 16 vCPUs (AMD EPYC, Intel Xeon).", "r²SCAN+rVV10 search for a saddle in VASP, with the guest's vibrations and any trials of other spin states there (71 atoms): 3,959 s on 16 vCPUs (AMD EPYC).", "single points in VASP, with any trials of other spin states, by r²SCAN+rVV10, rev-vdW-DF2, RPBE+D3(0), 3 runs (70 to 71 atoms): 3,658 to 7,987 s each on 16 vCPUs (AMD EPYC, Intel Xeon).", "single points in VASP, with any trials of other spin states, by r²SCAN+rVV10, HSE06+D3(BJ), 3 runs (70 to 71 atoms): 1,982 to 4,347 s each on 32 vCPUs (AMD EPYC).", "single points in VASP, with any trials of other spin states, by r²SCAN+rVV10 (70 atoms): 3,276 s on 16 vCPUs (AMD EPYC).", "the guest's vibrations by finite differences, in r²SCAN+rVV10, in VASP (71 atoms): 906 s on 16 vCPUs (AMD EPYC).", "single points in VASP, with any trials of other spin states, by r²SCAN+rVV10, rev-vdW-DF2, RPBE+D3(0) (1 atoms): 473 s on 8 vCPUs (AMD EPYC).", "single points in VASP, with any trials of other spin states, by r²SCAN+rVV10, HSE06+D3(BJ) (1 atoms): 333 s on 8 vCPUs (AMD EPYC).", "single points in VASP, with any trials of other spin states, by r²SCAN+rVV10 (1 atoms): 150 s on 8 vCPUs (AMD EPYC)."]}